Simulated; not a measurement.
{"formula": "Mg4NiRh3", "space_group": "R-3m", "property": "orbital make-up of the electronic states", "method": {"name": "r²SCAN, with Löwdin's projections of the states", "program": "our DFT code", "known_error": "In our tests on 61 crystals, our DFT code and VASP agreed within 0.05 eV on a centre and 1 point on a share nine times in ten, but another choice of orbitals often changes a share by 10 to 60% of itself, and typically moves a centre by 0.1 eV, or by 0.3 for an early metal's d and 0.7 for a metal's p."}, "notes": ["Our DFT code projects the states on free atoms' orbitals, made orthogonal by Löwdin's method, and our own script averages over energy, so counts and shares are approximate.", "A shell's centre is the mean energy of the middle 80% of its filled states, over all its element's atoms, and its marks are the means around their 10% and 90% points. Its count includes its share of the bonds, so a formally empty shell has one too.", "Energies are from the Fermi level, and states are counted down to −12 eV. A shell may have gaps between its marks, so its centre is a mean and needn't be a level. Weight in a distant band can pull a mark far out, and the centre too.", "Densities of states are of both spins, and are converged to about 5%, except beside narrow peaks and in dips. Those at the Fermi level are averaged over about 0.1 eV, so beside a steep edge they take in its tail.", "The rest of the states lies in shells that aren't named, such as most elements' outer s, or in no orbital, as between the atoms. Most metals' empty p shells aren't projected on, so their neighbours' counts and shares take in part of that weight."], "structure": {"cell": {"a": 4.342, "c": 21.281}, "sites": [["Mg", "6c", 0, 0, 0.1251], ["Mg", "6c", 0, 0, 0.3751], ["Ni", "3a", 0, 0, 0], ["Rh", "3b", 0, 0, 0.5], ["Rh", "6c", 0, 0, 0.2522]], "relaxed_in": "r²SCAN", "starting_structure": "a calculated one from the Alexandria database"}, "values": {"filled_shells": {"Ni 3d": {"electrons_per_atom": 9.1, "centre_eV": -1.2, "lower_mark_eV": -2.4, "upper_mark_eV": -0.6}, "Rh 4d": {"electrons_per_atom": 8.9, "centre_eV": -1.84, "lower_mark_eV": -3.3, "upper_mark_eV": -0.6}}, "states_at_the_fermi_level_per_eV_per_atom": 0.45, "mean_states_per_eV_per_atom_in_ranges_from_the_fermi_level": {"−1.5 to 0 eV": 1.66, "−0.3 to 0 eV": 0.49, "0 to 0.3 eV": 0.41, "0 to 1.5 eV": 0.28}, "shares_at_the_fermi_level_percent": {"Rh 4d": 50, "Ni 3d": 17, "the rest": 33}, "states_at_the_fermi_level_per_eV_per_atom_of_its_element": {"Ni 3d": 0.62, "Rh 4d": 0.6}}, "ground_state": {"method": "r²SCAN", "program": "our DFT code", "energy_above_hull_meV_per_atom": 9, "magnetic_order": "none"}, "notes_on_the_results": {"notes": ["Within 1.5 eV of the Fermi level the density of states, per eV and atom and averaged over about 0.1 eV, is highest (3.05) at −0.95 eV. It stays above half of that from −1.58 to −0.53 eV, which reaches beyond those 1.5 eV. Within 1.5 eV of the Fermi level it is lowest (0.14) at +0.90 eV."]}, "run_times": {"this_property": ["Our DFT code, r²SCAN single point with density of states (8 atoms, 10×10×10 k-mesh, 18×18×18 k-mesh for the density of states): 24 s on 16 vCPUs (AMD EPYC)."]}}